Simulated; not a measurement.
{"formula": "MgMn3Ru3As4", "space_group": "P-6m2", "property": "relaxed structure and formation energy", "method": {"name": "r²SCAN", "program": "dft", "known_error": "On magnetic metals in our tests, it missed measured formation enthalpies by 0.08 eV per atom and volumes by 2% on average. Its competing phases and elements may have used any of our builds. Put on one zero, their energies agreed within 0.13 meV per atom in nine of ten, but about one magnetic run in fifty ended in another state."}, "notes": ["A learned potential took the relaxation's first steps, and DFT finished it. No distortion of lower symmetry was looked for, except any that an order of spins or orbitals brings, so the crystal may be unstable against one.", "The hull is built from a list of measured and predicted phases of these elements, in the same method. Most of those were relaxed by a learned potential and then loosely by DFT, which in a few left the potential's cell as it was.", "In our tests the cohesive energies of 22 transition metals missed by 0.4 eV per atom on average, and a compound carries its elements' errors in proportion.", "The states at the Fermi level are averaged over about 0.1 eV.", "A label such as As1 counts that element's sites, in the structure's order.", "Our list of phases has no other structure of this formula, so none was compared.", "r²SCAN can give a metal moments that are too large, or that the real one lacks, and can choose the wrong order."], "structure": {"cell": {"a": 7.388, "c": 3.571}, "sites": [["Mg", "1a", 0, 0, 0], ["Mn", "3j", 0.5408, 0.4592, 0], ["Ru", "3k", 0.2012, 0.7988, 0.5], ["As", "1c", "1/3", "2/3", 0], ["As", "3k", 0.8245, 0.1755, 0.5]], "relaxed_in": "r²SCAN", "before_relaxation": {"source": "a calculated one from the Open Quantum Materials Database", "space_group": "P-6m2", "cell": {"a": 7.416, "c": 3.5}, "sites": [["Mg", "1a", 0, 0, 0], ["Mn", "3j", 0.541, 0.459, 0], ["Ru", "3k", 0.1986, 0.8014, 0.5], ["As", "1c", "1/3", "2/3", 0], ["As", "3k", 0.8191, 0.1809, 0.5]]}}, "values": {"formation_energy_eV_per_atom": -0.394, "energy_above_hull_meV_per_atom": 59, "cohesive_energy_eV_per_atom": 4.19, "band_gap_eV": 0.0, "states_at_fermi_level_per_eV_per_atom": 0.32, "unenhanced_sommerfeld_coefficient_mJ_per_K2_per_mol_of_atoms": 0.76, "density_g_per_cm3": 7.79, "volume_Å3_per_atom": 15.34, "magnetic_order": "ferromagnetic", "kind_of_order_is_decided_in_this_method": true, "net_moment_μB_per_formula_unit": 9.66, "dimensions_of_bonding": 3, "is_polar": false, "nearest_neighbours_Å": {"Ru–As": 2.43, "Mn–As": 2.57, "Mg–As": 2.87}, "neighbours": {"Mg": "6 As at 2.87 Å and 6 Ru at 3.13 Å [MgAs₆ trigonal prism]", "Mn": "5 As (4 at 2.57 and 1 at 2.65 Å), 2 Mn at 2.79 Å and 4 Ru at 2.93 Å", "Ru": "4 As (2 at 2.43 and 2 at 2.46 Å), 2 Ru at 2.93 Å, 4 Mn at 2.93 Å and 2 Mg at 3.13 Å [RuAs₄ tetrahedron, angles 93 to 114°]", "As1": "6 Ru at 2.46 Å and 3 Mn at 2.65 Å", "As2": "2 Ru at 2.43 Å, 4 Mn at 2.57 Å and 2 Mg at 2.87 Å"}, "shortest_distances_of_other_pairs_Å": {"Mg–Mg": 3.57, "Mg–Mn": 3.73}, "lowest_mixture_of_other_formulas": [{"formula": "MnRuAs", "space_group": "P-62m", "share_of_atoms": 0.764, "formation_energy_eV_per_atom": -0.387, "structure_is_from": "the Materials Project"}, {"formula": "Mg3As2", "space_group": "Ia-3", "share_of_atoms": 0.136, "formation_energy_eV_per_atom": -0.794, "structure_is_from": "the Materials Project"}, {"formula": "RuAs2", "space_group": "Pnnm", "share_of_atoms": 0.054, "formation_energy_eV_per_atom": -0.451, "structure_is_from": "the Materials Project"}, {"formula": "MgMn2As2", "space_group": "P-3m1", "share_of_atoms": 0.045, "formation_energy_eV_per_atom": -0.556, "structure_is_from": "our own calculations"}], "energy_above_that_mixture_meV_per_atom": 59}, "notes_on_the_results": {"notes": ["Through its 6 As, Mg shares faces with 2 Mg, edges with 6 Mn and 6 Ru, and corners with 12 Mn. Through its 5 As, Mn shares edges with 2 Mg, 4 Mn and 4 Ru, and corners with 4 Mg, 6 Mn (Mn–As–Mn 120 to 124°) and 6 Ru. Through its 4 As, Ru shares edges with 2 Mg, 4 Mn and 2 Ru, and corners with 6 Mn and 8 Ru (Ru–As–Ru 93 to 140°).", "The formation energy is relative to hcp Mg, antiferromagnetic δ-Mn (lower in r²SCAN than its usual form), hcp Ru and black As (not its usual form)."]}, "run_times": {"relaxation_and_ground_state": ["The learned potential PET-OMat, first guess at the structure, which DFT may not use (11 atoms): 8 s on 4 vCPUs (Intel Xeon).", "r²SCAN single point, 5 runs (11 atoms, spin-polarised): from 19 s (63 k-points) to 45 s (432 k-points, light settings) on 4 vCPUs (AMD EPYC), summing to 2.8 min.", "r²SCAN single point, 13 runs (spin-polarised): from 13 s (11 atoms, 297 k-points, light settings) to 64 s (22 atoms, 216 k-points, light settings) on 16 vCPUs (AMD EPYC), summing to 7.8 min.", "r²SCAN relaxation, 4 runs (spin-polarised): from 18 s (11 atoms, 275 k-points, 6 steps) to 71 s (44 atoms, 75 k-points, 5 steps) on 16 vCPUs (AMD EPYC), summing to 3.2 min.", "r²SCAN single point with band energies (11 atoms, 784 k-points, bands at 132 k-points, spin-polarised): 38 s on 16 vCPUs (AMD EPYC).", "Together these used 3.3 vCPU-hours."]}}